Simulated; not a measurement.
{"formula": "SiC", "crystal": "4H-SiC", "space_group": "P6_3mc", "property": "how much a point defect lowers the lattice thermal conductivity", "of": {"defect": "Ca on C's site", "site": "2b (0.3333, 0.6667, 0.4381)", "charge": 2, "unpaired_electrons": 0, "guest's_distance_from_that_site_in_r²SCAN_Å": 0.97, "masses_amu": {"Ca": 40.1, "C": 12.0}, "1e20_per_cm3_as_percent_of_the_atoms": 0.1}, "series": ["Defects on C's site in 4H-SiC, at a charge of +2, as scatterers of heat", "Ca on C's site in 4H-SiC, at each charge, as a scatterer of heat", "Ca on C's site in different crystals, at a charge of +2, as a scatterer of heat"], "method": {"programs": "VASP 6.6.1 for the forces, phono3py 4.13 for three-phonon scattering and the Boltzmann equation, FourPhonon 1.3 for four-phonon scattering, and our own scripts for the sum over the three lowest branches, isotope scattering (by Tamura's formula), relaxations, force constants and T-matrix", "steps": ["The defect's spin and starting structure were taken from a separate search of ours in VASP, among several structures. By that search's energies in r²SCAN, set against HSE06's band edges, this is its stable charge for Fermi levels from 1.06 to 1.67 eV above the valence-band top, in a gap of 3.14 eV.", "It was relaxed in r²SCAN in supercells of 72 and 256 sites, and from r²SCAN's structure in HSE06 and in PBEsol in 72, each at that method's own lattice constants, in a uniform background charge. Since one k-point can distort a defect in the small supercell, r²SCAN relaxed it there with 3 symmetric ones, and the force that one alone then leaves was taken out of the other two methods' relaxations. Its distances and stretching constants are given for the large supercell in r²SCAN, and for the small one in the other two.", "In each of those, force constants were calculated for the guest and its first neighbours, and for any far-moved or spin-bearing atoms and their neighbours, by moves of ±0.02 Å, with symmetry used for equivalent atoms. In r²SCAN's small supercell that was done for the nearest 19 atoms, out to about the second neighbours, and every method takes the outer ones' part from there. HSE06 and PBEsol take the change from the small supercell to the large one from r²SCAN. Further out, to about 8 Å, the change in the force constants comes from the defect's strain and the pure crystal's third-order constants.", "Each phonon's rate of scattering is the T-matrix's, which holds to all orders for one defect in an endless crystal (after Mingo and others, 2010). It's averaged over the defect's orientations, multiplied by the concentration, and added to the phonon's other rates. A rate that is given for a frequency is a weighted mean over the phonons within about 12% of it, each scaled to it as the fourth power (or within about 20% and as the square, for the pure crystal's). So near a sharp resonance it can be far from the rate at that very frequency. Mass and bonds interfere, so their separate parts don't add up to the whole. A resonance here is a frequency at which one scattering channel's phase shift rises through an odd multiple of π/2, where that channel scatters as strongly as it can. It may be sharp or very broad, and is counted only if the shift goes on by at least 0.1π before it falls back. The shifts are found with the crystal's spectrum smoothed over about 0.2% of its highest frequency, so a resonance that needs a sharper feature of that spectrum, such as a flat band's edge, isn't counted. In 200 tests on coarser grids of frequencies and wavevectors, 96% gave the same result within 3%. In the others the lowest resonance moved by up to 60%, or was found on only one grid.", "The pure crystal was relaxed in each method, at 0 K and with no thermal expansion. HSE06's was relaxed in r²SCAN with the hybrid's change in the forces and stress added, as found in a supercell of 72 atoms.", "Its harmonic force constants come from moving each atom by ±0.02 Å, in r²SCAN in a supercell of 256 atoms. HSE06's and PBEsol's are those, plus the method's own difference from r²SCAN in 72 atoms. Each supercell has one k-point, away from Γ, and a cutoff of 420 eV. The dipoles' long-range part has VASP's Born charges in PBEsol, and the electronic permittivity in r²SCAN from our DFT code. It's multiplied by 1.02 in HSE06 and 0.92 in PBEsol, as fitted to their distant force constants.", "Its third- and fourth-order constants were fitted to the forces in small, randomly shaken supercells, in r²SCAN and in PBEsol. HSE06 has no fit of its own. It takes r²SCAN's, with the third order multiplied by 1.03, the ratio of the two methods' cubic forces in one shaken supercell.", "The conductivity is the lattice's alone, with three-phonon, four-phonon and natural isotope scattering, and is a mean over directions unless one is named. Relaxation times were summed over a mesh of 3,703 wavevectors, except in the three lowest branches, which our own script summed over 6,000 distinct ones that crowd towards Γ. There the three- and four-phonon rates are interpolated, with the three-phonon ones near Γ calculated on meshes two and four times as fine. For longer waves than were calculated, both are taken to fall as the square of the frequency. What the full solution of the Boltzmann equation adds to the relaxation times' result was taken from a mesh of 1,125 wavevectors, and the tunnelling between branches was added."], "known_error": "This method missed our pass mark against measurements at 300 K. For 11 impurities that give few free carriers, r²SCAN's added thermal resistivity is typically off by a factor of 1.6, either way, where the mark was 1.5. The worst three are off by 2.5 to 3, and the conductivity itself typically by 22%. Of 21 pairs of their samples that differ clearly, 15 are in the right order. A twelfth impurity gave no result. It's much worse for dopants that give free carriers. For five in Si, 3C-SiC and GaN, the measured added resistivity is typically four times r²SCAN's, and can be far more, probably because the carriers' own scattering is left out. So these values aren't those of a crystal with that many free carriers. The change in the force constants is cut off beyond the nearest atoms, in every method alike. Against r²SCAN's own forces for a frozen sound wave, on ten dopants, that put the bonds' part of the scattering off by about 10% in the middle of the acoustic band, and by a typical factor of 1.5 (2.7 at worst) at the lowest frequencies tested, either way. Against published calculations of 12 defects, r²SCAN's added resistivity is within 40% for nine. For three shallow dopants it's about two to four times smaller than theirs, which we haven't explained."}, "results": {"r²SCAN": {"mean_conductivity_at_300_K_without_free_carriers_W_per_m_K": {"pure": 412, "1e17 per cm³": 408, "1e18 per cm³": 383, "1e19 per cm³": 285, "1e20 per cm³": 133, "1e21 per cm³": 45.3}, "defects_per_cm3_that_lower_it_by": {"a tenth": 1.6e+18, "half": 3.2e+19}, "with_1e20_defects_per_cm3": {"fall_at_300_K_percent": 68, "added_thermal_resistivity_at_300_K_m_K_per_kW": 5.1, "conductivity_at_300_K_with_part_of_the_scattering_W_per_m_K": {"the change of mass alone": 283, "the change of the bonds alone": 144}, "other_conductivities_W_per_m_K": {"across c, at 300 K": {"pure": 438, "with_defects": 135}, "along c, at 300 K": {"pure": 360, "with_defects": 129}, "at 200 K": {"pure": 898, "with_defects": 212}, "at 400 K": {"pure": 260, "with_defects": 102}, "at 600 K": {"pure": 150, "with_defects": 73.0}, "with boundaries that limit free paths to 20 nm, at 300 K": {"pure": 32.1, "with_defects": 21.8}, "with boundaries that limit free paths to 100 nm, at 300 K": {"pure": 93.8, "with_defects": 41.0}, "with boundaries that limit free paths to 1000 nm, at 300 K": {"pure": 233, "with_defects": 64.4}}, "below_which_half_of_the_heat_is_carried_by_relaxation_times_at_300_K": {"frequency_THz": {"pure": 5.1}, "free_path_nm": {"pure": 700}}, "mean_scattering_rates_of_phonons_at_300_K_per_ns": {"2 THz": {"by_the_defects": 1.1, "by_their_mass_alone": 0.075, "by_their_bonds_alone": 0.85, "in_the_pure_crystal": 1.9}, "3 THz": {"by_the_defects": 14, "by_their_mass_alone": 0.42, "by_their_bonds_alone": 6.8, "in_the_pure_crystal": 6.6}, "4 THz": {"by_the_defects": 410, "by_their_mass_alone": 1.5, "by_their_bonds_alone": 66, "in_the_pure_crystal": 6.6}, "6 THz": {"by_the_defects": 170, "by_their_mass_alone": 13, "by_their_bonds_alone": 200, "in_the_pure_crystal": 22}, "8 THz": {"by_the_defects": 170, "by_their_mass_alone": 70, "by_their_bonds_alone": 180, "in_the_pure_crystal": 30}, "12 THz": {"by_the_defects": 170, "by_their_mass_alone": 29, "by_their_bonds_alone": 160, "in_the_pure_crystal": 100}}}, "lowest_resonance": {"frequency_THz": 4.0}, "the_guest's_neighbours": [{"to": "2 Si", "distance_Å": 2.41, "stretching_constant_eV_per_Å2": 11.3}, {"to": "2 C", "distance_Å": 2.49, "stretching_constant_eV_per_Å2": 2.7}, {"to": "2 C", "distance_Å": 2.56, "stretching_constant_eV_per_Å2": 1.9}, {"to": "1 Si", "distance_Å": 2.68, "stretching_constant_eV_per_Å2": 6.7}, {"to": "1 Si", "distance_Å": 2.77, "stretching_constant_eV_per_Å2": 5.4}], "C's_neighbours_in_the_pure_crystal": [{"to": "3 Si", "distance_Å": 1.88, "stretching_constant_eV_per_Å2": 10.3}, {"to": "1 Si", "distance_Å": 1.89, "stretching_constant_eV_per_Å2": 9.6}], "principal_stiffnesses_against_moving_that_atom_alone_eV_per_Å2": {"Ca": [5.7, 14.3, 22.8], "C in the pure crystal": [25.0, 25.5, 25.5]}}, "HSE06": {"mean_conductivity_at_300_K_without_free_carriers_W_per_m_K": {"pure": 454, "1e17 per cm³": 449, "1e18 per cm³": 419, "1e19 per cm³": 304, "1e20 per cm³": 137, "1e21 per cm³": 45.9}, "defects_per_cm3_that_lower_it_by": {"a tenth": 1.4e+18, "half": 2.8e+19}, "with_1e20_defects_per_cm3": {"fall_at_300_K_percent": 70, "added_thermal_resistivity_at_300_K_m_K_per_kW": 5.1, "conductivity_at_300_K_with_part_of_the_scattering_W_per_m_K": {"the change of mass alone": 307, "the change of the bonds alone": 148}, "other_conductivities_W_per_m_K": {"across c, at 300 K": {"pure": 482, "with_defects": 139}, "along c, at 300 K": {"pure": 396, "with_defects": 134}, "at 200 K": {"pure": 973, "with_defects": 214}, "at 400 K": {"pure": 287, "with_defects": 106}, "at 600 K": {"pure": 165, "with_defects": 76.8}, "with boundaries that limit free paths to 20 nm, at 300 K": {"pure": 33.0, "with_defects": 22.3}, "with boundaries that limit free paths to 100 nm, at 300 K": {"pure": 98.2, "with_defects": 42.1}, "with boundaries that limit free paths to 1000 nm, at 300 K": {"pure": 251, "with_defects": 65.7}}, "below_which_half_of_the_heat_is_carried_by_relaxation_times_at_300_K": {"frequency_THz": {"pure": 5.1}, "free_path_nm": {"pure": 820}}, "mean_scattering_rates_of_phonons_at_300_K_per_ns": {"2 THz": {"by_the_defects": 1.2, "by_their_mass_alone": 0.075, "by_their_bonds_alone": 0.92, "in_the_pure_crystal": 1.8}, "3 THz": {"by_the_defects": 18, "by_their_mass_alone": 0.42, "by_their_bonds_alone": 8.1, "in_the_pure_crystal": 6.0}, "4 THz": {"by_the_defects": 430, "by_their_mass_alone": 1.5, "by_their_bonds_alone": 97, "in_the_pure_crystal": 5.9}, "6 THz": {"by_the_defects": 160, "by_their_mass_alone": 13, "by_their_bonds_alone": 180, "in_the_pure_crystal": 20}, "8 THz": {"by_the_defects": 170, "by_their_mass_alone": 70, "by_their_bonds_alone": 180, "in_the_pure_crystal": 30}, "12 THz": {"by_the_defects": 170, "by_their_mass_alone": 29, "by_their_bonds_alone": 170, "in_the_pure_crystal": 91}}}, "lowest_resonance": {"frequency_THz": 3.9}, "the_guest's_neighbours": [{"to": "2 Si", "distance_Å": 2.36, "stretching_constant_eV_per_Å2": 13.0}, {"to": "2 C", "distance_Å": 2.49, "stretching_constant_eV_per_Å2": 2.5}, {"to": "2 C", "distance_Å": 2.52, "stretching_constant_eV_per_Å2": 2.2}, {"to": "1 Si", "distance_Å": 2.66, "stretching_constant_eV_per_Å2": 7.1}, {"to": "1 Si", "distance_Å": 2.76, "stretching_constant_eV_per_Å2": 5.8}], "C's_neighbours_in_the_pure_crystal": [{"to": "3 Si", "distance_Å": 1.88, "stretching_constant_eV_per_Å2": 10.8}, {"to": "1 Si", "distance_Å": 1.89, "stretching_constant_eV_per_Å2": 10.1}], "principal_stiffnesses_against_moving_that_atom_alone_eV_per_Å2": {"Ca": [5.7, 14.5, 23.5], "C in the pure crystal": [25.8, 26.3, 26.3]}}, "PBEsol": {"mean_conductivity_at_300_K_without_free_carriers_W_per_m_K": {"pure": 415, "1e17 per cm³": 410, "1e18 per cm³": 382, "1e19 per cm³": 277, "1e20 per cm³": 128, "1e21 per cm³": 44.0}, "defects_per_cm3_that_lower_it_by": {"a tenth": 1.4e+18, "half": 2.8e+19}, "with_1e20_defects_per_cm3": {"fall_at_300_K_percent": 69, "added_thermal_resistivity_at_300_K_m_K_per_kW": 5.4, "conductivity_at_300_K_with_part_of_the_scattering_W_per_m_K": {"the change of mass alone": 284, "the change of the bonds alone": 138}, "other_conductivities_W_per_m_K": {"across c, at 300 K": {"pure": 440, "with_defects": 130}, "along c, at 300 K": {"pure": 363, "with_defects": 123}, "at 200 K": {"pure": 888, "with_defects": 200}, "at 400 K": {"pure": 262, "with_defects": 97.7}, "at 600 K": {"pure": 151, "with_defects": 70.3}, "with boundaries that limit free paths to 20 nm, at 300 K": {"pure": 31.6, "with_defects": 21.3}, "with boundaries that limit free paths to 100 nm, at 300 K": {"pure": 92.0, "with_defects": 39.8}, "with boundaries that limit free paths to 1000 nm, at 300 K": {"pure": 230, "with_defects": 62.0}}, "below_which_half_of_the_heat_is_carried_by_relaxation_times_at_300_K": {"frequency_THz": {"pure": 4.9}, "free_path_nm": {"pure": 850}}, "mean_scattering_rates_of_phonons_at_300_K_per_ns": {"2 THz": {"by_the_defects": 1.3, "by_their_mass_alone": 0.087, "by_their_bonds_alone": 0.99, "in_the_pure_crystal": 2.2}, "3 THz": {"by_the_defects": 23, "by_their_mass_alone": 0.49, "by_their_bonds_alone": 9.0, "in_the_pure_crystal": 6.0}, "4 THz": {"by_the_defects": 320, "by_their_mass_alone": 1.9, "by_their_bonds_alone": 130, "in_the_pure_crystal": 5.8}, "6 THz": {"by_the_defects": 170, "by_their_mass_alone": 18, "by_their_bonds_alone": 170, "in_the_pure_crystal": 23}, "8 THz": {"by_the_defects": 170, "by_their_mass_alone": 65, "by_their_bonds_alone": 180, "in_the_pure_crystal": 35}, "12 THz": {"by_the_defects": 160, "by_their_mass_alone": 28, "by_their_bonds_alone": 160, "in_the_pure_crystal": 100}}}, "lowest_resonance": {"frequency_THz": 3.7}, "the_guest's_neighbours": [{"to": "2 Si", "distance_Å": 2.36, "stretching_constant_eV_per_Å2": 12.4}, {"to": "2 C", "distance_Å": 2.49, "stretching_constant_eV_per_Å2": 2.5}, {"to": "2 C", "distance_Å": 2.54, "stretching_constant_eV_per_Å2": 1.9}, {"to": "1 Si", "distance_Å": 2.65, "stretching_constant_eV_per_Å2": 6.5}, {"to": "1 Si", "distance_Å": 2.77, "stretching_constant_eV_per_Å2": 5.1}], "C's_neighbours_in_the_pure_crystal": [{"to": "3 Si", "distance_Å": 1.88, "stretching_constant_eV_per_Å2": 10.4}, {"to": "1 Si", "distance_Å": 1.9, "stretching_constant_eV_per_Å2": 9.7}], "principal_stiffnesses_against_moving_that_atom_alone_eV_per_Å2": {"Ca": [5.2, 13.3, 22.6], "C in the pure crystal": [23.9, 24.5, 24.5]}}}, "agreement": "At 300 K, 1e20 of these defects per cm³ lower the mean conductivity by 68% in r²SCAN, 70% in HSE06 and 69% in PBEsol. So the methods agree closely on the added resistivity, whose largest value is 1.07 times the smallest. Beside that of the C that it replaces, the guest's mean stiffness is 44% lower in r²SCAN, 44% lower in HSE06 and 44% lower in PBEsol. In every method the change of the bonds alone scatters more than that of mass. The lowest resonance is at 4.0 THz in r²SCAN, 3.9 THz in HSE06 and 3.7 THz in PBEsol.", "structure": {"host": {"cell_in_Å": {"r²SCAN": {"a": 3.076, "c": 10.071}, "HSE06": {"a": 3.069, "c": 10.048}, "PBEsol": {"a": 3.079, "c": 10.08}}, "sites_in_r²SCAN": [["Si", "2a", 0.0, 0.0, 0.0], ["Si", "2b", 0.3333, 0.6667, 0.25], ["C", "2a", 0.0, 0.0, 0.1874], ["C", "2b", 0.3333, 0.6667, 0.4381]], "starting_structure": "a calculated one from the Alexandria database"}, "the_guest's_place_in_r²SCAN_as_fractions_of_the_cell": [0.057, 0.529, 0.501], "nearby_atoms_in_r²SCAN_in_Å_from_the_guest_with_x_along_a_and_y_in_the_plane_of_a_and_b": [["Ca", 0.0, 0.0, 0.0], ["Si", 0.69, -2.29, 0.28], ["Si", -1.64, 1.75, 0.28], ["C", 0.6, -1.46, 1.93], ["C", -0.97, 1.25, 1.93], ["C", -2.46, 0.36, -0.62], ["C", -0.92, -2.31, -0.62], ["Si", 2.32, 1.34, -0.15], ["Si", 0.78, 0.45, -2.62], ["Si", -0.97, -0.56, 2.58], ["Si", -2.49, -1.44, 0.02], ["C", 2.1, 1.21, 1.77], ["C", -0.91, 3.12, -0.65], ["C", 2.24, -2.34, -0.65], ["Si", 2.16, -0.55, 2.5], ["Si", 0.61, 2.15, 2.5]]}, "notes": {"on all the methods": ["These values are for this defect alone, spread at random, with no clusters or precipitates. The higher concentrations may be far more than the crystal can dissolve.", "A charged defect comes with free carriers or with other defects that balance its charge, and their own scattering is left out, as is any heat that carriers conduct. For a shallow dopant, the free carriers can scatter more than the dopant does.", "The charge's pull on the ions is included only within the supercell. In 16 tests in r²SCAN, carrying it on to 11 Å by Coulomb's law typically raised the added resistivity by about 10% (from −4 to +21%), so it's probably a little low here, unless other charges screen that pull. The rates at the lowest frequencies typically rose by half, and at most nearly threefold, while some others fell. In 56 more tests it moved the lowest resonance by over 10% in about a tenth, and at most by a factor of two.", "In r²SCAN the guest has moved 1.0 Å off the site of the C that it replaces, so it isn't a plain substitution.", "Spin–orbit coupling is left out.", "In r²SCAN, the added resistivity at 1e20 per cm³ changes by 3.8% without the finest mesh of wavevectors, by relaxation times, and by 0.51% if the second neighbours' own force constants come from the strain alone.", "The pure crystal's own force constants and scattering rates were calculated once beforehand, in 392 core-hours, which the runs below leave out.", "VASP prints its BRMIX warning once in a charged cell's first, rough run, since that starts from neutral atoms' density. That one is harmless."]}, "run_times": ["r²SCAN relaxation in VASP, 3 runs (72 to 256 atoms): 616 to 1,795 s each on 32 vCPUs (AMD EPYC, Intel Xeon).", "r²SCAN relaxation in VASP (72 atoms): 66 s on 16 vCPUs (Intel Xeon).", "r²SCAN force constants in VASP, 2 runs (72 atoms): 266 to 3,124 s each on 16 vCPUs (AMD EPYC, Intel Xeon).", "the change in the force constants, and the supercell's stability, 4 runs: 2 to 3 s each on 4 vCPUs (AMD EPYC, Intel Xeon).", "r²SCAN force constants in VASP, 7 runs (256 atoms): 1,302 to 3,626 s each on 32 vCPUs (AMD EPYC, Intel Xeon).", "the T-matrix, and the Boltzmann equation in phono3py, 3 runs: 251 to 325 s each on 16 vCPUs (Intel Xeon).", "the scattering's phase shifts, for any resonances, 3 runs: 60 to 85 s each on 16 vCPUs (AMD EPYC, Intel Xeon).", "HSE06 relaxation in VASP (72 atoms): 361 s on 16 vCPUs (Intel Xeon).", "HSE06 force constants in VASP, 2 runs (72 atoms): 1,284 to 2,614 s each on 16 vCPUs (AMD EPYC).", "PBEsol relaxation in VASP (72 atoms): 172 s on 16 vCPUs (Intel Xeon).", "PBEsol force constants in VASP (72 atoms): 669 s on 16 vCPUs (Intel Xeon)."]}